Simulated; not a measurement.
{"film": "organosilicate glass (SiCOH) with one methyl group to each Si", "gas": "Cl₂", "method": "Plane-wave PAW DFT in VASP 6.6.1, at Γ, in fixed periodic cells with one neutral molecule or atom of the gas. The learned potential PET-MAD-S 1.6, with D3, proposed the sites and paths, and chose the optimiser's steps. Any structure here was then relaxed on r²SCAN+rVV10's own forces, with a cutoff of 400 eV and VASP's standard PAW datasets for most non-metals. Those settings also gave the vibrations, and leave multiple bonds such as N₂'s about 1% too long. Energies are single points at those structures, with more accurate datasets and a cutoff of 600 eV, in r²SCAN+rVV10, rev-vdW-DF2, PBE0-D3(BJ) and r²SCAN. The last lacks long-range dispersion, and any of them may prefer another site or path than the first's. Spin is assumed to be absent. Energies have no zero-point or thermal term, unless they say so.", "cells": "The film is modelled by 5 periodic cells, with no surface, which were chosen from 12 for a low energy and a wide gap. Each was built from chosen groups, with no dangling bond, by Wooten, Winer and Weaire's bond switching on our own rough springs, at a chosen 1.3 g/cm³, so its chemistry is assumed, and a deposited film has more defects. The learned potential PET-MAD-S 1.6 then relaxed each, with or without a brief anneal, and kept whichever of 70 or more local disturbances lowered it, and r²SCAN+rVV10 relaxed it to zero stress. This case tried 5 of them, with their atoms relaxed again in VASP.", "check_against_measurements": "This case has no verdict of its own. r²SCAN+rVV10's medians, with zero-point energy, were compared with measurements by marks that were set beforehand. Plain, melt-quenched amorphous SiO₂ passes, against silica glass. For He, Ne, H₂, O₂, Ar and N₂ the barriers to diffusion are off by 0.11 eV (14%) on average, and the permeabilities, at 200 to 1,000 °C, by a factor of 5. With Kr too, the permeabilities' activation energies are off by 0.16 eV (19%). Ar's barriers are too high, and O₂'s and N₂'s too low. SiO₂ of ordinary density that was built by bond switching is too open: its permeabilities are about 30 times too high, and their activation energies just miss their mark of 25%. A looser set of four barriers to diffusion, whose real films may differ from these cells, is off by 44%, and misses its mark of 35%. He's in amorphous ZrSiO₄ is within 1%, and water's is too low by under 10% in SiO₂ and by about a quarter in porous SiCOH, but H₂'s in hydrogenated carbon is six times too high. Against membranes that probably have pores or defects, with no mark, the activation energies of He and H₂ in SiC:H are six to eight times too high, and in the most methylated SiCOH, He's is about 20% too high and CO₂'s a third of the measured one. So a deposited film may pass a gas far more easily than these cells do.", "known_errors": "These are of the barrier to permeation in r²SCAN+rVV10, with percentages of the values' mean size. A case's cells scatter by 0.42 eV (37%) on average, as a standard deviation, so a median of five is itself rough. In cells of 22 films, nearly all of light elements, eight k-points or single points in a second code (our DFT code) each moved it by under 0.01 eV (under 1%) on average. Relaxing at the final settings moved it by 0.02 eV (1%), mostly through one cell that fell by a fifth. In the learned potential, eight copies of the cell with one molecule lowered it by 0.04 eV (3%) on average, and by up to 0.12 eV, in the 20 that converged. A harder search from another seed gave the same value, to 0.03 eV, in 24 of 28 cells, a lower one in two, a higher one in one, and no path in one. ", "film_alone": {"atoms_in_a_cell": {"Si": 22, "C": 22, "O": 33, "H": 66}, "density_g_per_cm3": 1.49, "median_gap_at_Γ_eV": {"r²SCAN+rVV10": 5.89, "rev-vdW-DF2": 5.12, "PBE0-D3(BJ)": 7.6, "r²SCAN": 6.04}}, "definitions": "A cell's path is the lowest that was found on which the gas can go on without end, in any one direction, through the periodic film. A window is a narrow place between two voids, and a top is a maximum of the energy along a path. The barrier to permeation is the highest top's energy minus the free gas's, and is negative where the whole path lies below that. The barrier to diffusion is that top's energy minus the cell's lowest site's, for a gas that has come to equilibrium among the sites. The gas has to stay whole, with no new covalent bond, though it may bind to a metal's ion, and H₂O, NH₃, HF and H₂ to any cation. Nothing here includes pinholes, cracks, grain boundaries, pores wider than a cell or transport after a reaction, any of which can carry far more in a real film. The potential searched the windows, dropping any hop in which the gas reacts, and it alone shows that a path joins up. DFT converged those of its tops that could be the highest, and their rivals, and then relaxed to both sides of the highest. A ring is a loop of the film's bonds at that top. The gas is followed in straight lines from the top to the minima on both sides, and may cross the smallest ring well before or after the top, which counts only if that ring is still whole. A larger ring is also named if one was found around the gas at the top. A top's lowest vibration is taken for the one along the path, and is left out. The gas's vibrations are harmonic, with the film held. One whose force constant is negative or under 0.05 eV/Å² is listed as soft, and is raised to that wherever it's used. The film's strain energy is that of its atoms as they stand, with the gas taken away, minus the relaxed film's. Two of the film's atoms count as bonded up to 0.33 Å beyond their covalent radii's sum, but not a metal to a metal, Si or Ge, nor two cations that only share an edge. A bond is listed as broken or made only if their distance also changes by more than 0.5 Å.", "cells_with_a_value": 5, "doubts": ["Some of these results are doubtful; see the notes after them."], "median_barrier_to_permeation_eV": {"r²SCAN+rVV10": 0.35, "rev-vdW-DF2": 0.51, "PBE0-D3(BJ)": 0.51, "r²SCAN": 0.78}, "methods_with_dispersion_agree_on_that": {"on_the_sign": true, "spread_eV": 0.16, "as_a_percent_of_r²SCAN+rVV10's": 46}, "median_barrier_to_diffusion_eV": {"r²SCAN+rVV10": 0.85, "rev-vdW-DF2": 0.93, "PBE0-D3(BJ)": 0.89, "r²SCAN": 0.91}, "r²SCAN+rVV10's_medians_with_the_gas's_zero-point_energy_eV": {"permeation": 0.38, "diffusion": 0.86}, "rough_permeability": {"about": "By transition-state theory at each cell's highest top alone: (kT/h) × (q_top/q_gas) × exp(−E/kT) × L²/(3V) ÷ RT. E is the barrier to permeation with no zero-point energy, L the path's repeat and V the cell's volume. q_top is the partition function of the gas's vibrations there, less the lowest, and q_gas the free ideal gas's in a unit volume, both from the bottoms of their wells. Every method takes r²SCAN+rVV10's vibrations. For a dilute gas, the flux through a film is this times the difference in pressure, divided by the thickness. It leaves out other paths and tops, tunnelling, the film's own motion and any change in the film on heating. It's therefore uncertain by a power of ten at best, and by many where the barrier is high, the film is cold or the cells differ.", "median_log10_of_mol_per_m_s_Pa": {"25 °C": {"r²SCAN+rVV10": -22.4, "rev-vdW-DF2": -25.0, "PBE0-D3(BJ)": -24.9, "r²SCAN": -29.6}, "200 °C": {"r²SCAN+rVV10": -19.8, "rev-vdW-DF2": -21.5, "PBE0-D3(BJ)": -21.4, "r²SCAN": -24.4}, "400 °C": {"r²SCAN+rVV10": -18.5, "rev-vdW-DF2": -19.7, "PBE0-D3(BJ)": -19.6, "r²SCAN": -21.7}}, "r²SCAN+rVV10's_in_each_cell": {"25 °C": [-16.6, -32.9, -22.4, -21.4, -24.2], "200 °C": [-15.9, -26.5, -19.8, -19.2, -20.9], "400 °C": [-15.5, -23.2, -18.5, -18.0, -19.2]}}, "by_cell": {"cell 1": {"search": "The potential tried 70 windows and relaxed 90 hops among 56 sites, in 47,978 force calls. The path repeats after 16.3 Å. DFT was run at 1 of its 12 tops, and at 1 of rival paths. It found a dip beside the highest, and so searched on beyond that.", "highest_top": {"energy_above_the_free_gas_eV": {"r²SCAN+rVV10": 0.06, "rev-vdW-DF2": 0.16, "PBE0-D3(BJ)": 0.09, "r²SCAN": 0.43}, "r²SCAN+rVV10": {"it_is": "a structure that was relaxed across the path, where the energy was still rising", "zero-point_energy_above_the_free_gas's_eV": 0.02, "gas's_wavenumbers_per_cm": [60, 70, 90, 100, 550], "gas's_bonds_Å": [1.981], "nearest_contacts_Å": "Cl···H 2.73, Cl···H 2.80, Cl···H 2.88, Cl···H 2.88, Cl···H 2.95, Cl···H 3.03", "gas's_Bader_charge": 0.0, "from_its_centre_to_the_untouched_film's_nearest_atom_Å": 2.22, "film's_largest_move_Å": "H 2.18", "film's_strain_energy_eV": 0.5, "film's_bonds_changed": "none", "gas's_atoms_from_its_centre_Å": "Cl 0.22 0.03 0.97; Cl -0.22 -0.03 -0.97", "film's_atoms_within_4_Å_of_that_centre": "H -2.67 -0.57 0.27; H 2.49 -1.46 -0.01; H 1.36 -2.65 -0.68; H 2.38 0.99 -1.68; H 2.72 1.44 0.00; H -0.72 -3.06 0.58; O 0.28 3.26 -0.46; H -2.96 0.88 1.25; C 2.27 -2.53 -0.08; C 2.72 1.80 -1.03; H -2.52 2.10 -1.22; C -3.38 -0.09 0.96; O -1.36 2.88 1.53; H -2.21 -0.15 -2.82; H 2.06 -2.88 0.94; Si -1.19 3.66 0.10; H 2.87 1.01 2.44; Si 1.70 3.31 -1.25; H 0.92 0.64 3.77"}}, "barrier_to_diffusion_eV": {"r²SCAN+rVV10": 0.43, "rev-vdW-DF2": 0.45, "PBE0-D3(BJ)": 0.37, "r²SCAN": 0.41}}, "cell 2": {"search": "The potential tried 73 windows and relaxed 70 hops among 99 sites, in 44,867 force calls. The path repeats after 12.0 Å. DFT was run at 2 of its 9 tops, and at 3 of rival paths.", "highest_top": {"energy_above_the_free_gas_eV": {"r²SCAN+rVV10": 0.96, "rev-vdW-DF2": 1.18, "PBE0-D3(BJ)": 1.06, "r²SCAN": 1.43}, "r²SCAN+rVV10": {"it_is": "a converged saddle", "zero-point_energy_above_the_free_gas's_eV": 0.03, "gas's_wavenumbers_per_cm": [90, 100, 120, 170, 560], "gas's_bonds_Å": [1.97], "nearest_contacts_Å": "Cl···H 2.66, Cl···H 2.69, Cl···H 2.84, Cl···H 2.97, Cl···C 3.01, Cl···O 3.02", "gas's_Bader_charge": 0.01, "from_its_centre_to_the_untouched_film's_nearest_atom_Å": 1.09, "film's_largest_move_Å": "H 2.15", "film's_strain_energy_eV": 1.13, "film's_bonds_changed": "none", "gas's_atoms_from_its_centre_Å": "Cl -0.58 0.56 0.57; Cl 0.58 -0.56 -0.57", "film's_atoms_within_4_Å_of_that_centre": "H 0.56 -1.45 1.94; O 1.66 2.43 -0.73; C 1.63 -1.57 2.06; O -2.20 -1.51 -1.54; O 2.85 0.99 1.05; H 2.00 -2.20 1.25; O -0.57 2.51 -2.14; H -3.14 0.15 1.27; H -0.53 -0.39 3.38; Si 2.63 -0.05 2.26; Si 1.06 2.49 -2.22; O 1.44 1.10 -2.99; O -0.47 -0.75 -3.39; H 0.04 -3.63 -0.01; Si 2.62 2.54 0.57; Si -3.29 -1.74 -0.36; H 0.77 3.07 2.12; C -3.79 -0.16 0.45; Si -1.50 -1.93 -2.95; H -1.94 -1.42 3.09; H -3.85 0.65 -0.28; O -2.71 -2.77 0.75; Si 0.93 -0.14 -3.89"}}, "barrier_to_diffusion_eV": {"r²SCAN+rVV10": 1.34, "rev-vdW-DF2": 1.51, "PBE0-D3(BJ)": 1.35, "r²SCAN": 1.41}, "the_step_across_that_top_in_r²SCAN+rVV10": {"gas's_move_Å": 2.8, "film's_largest_move_Å": 2.0, "smallest_ring_found_that_the_gas_passes_through": "our search found none, but can miss a large one", "top_above_the_minima_on_its_two_sides,_at_the_relaxations'_settings_eV": [0.73, 0.17]}}, "cell 3": {"search": "The potential tried 71 windows and relaxed 52 hops among 101 sites, in 37,678 force calls. The path repeats after 11.7 Å. DFT was run at 3 of its 7 tops, and at 0 of rival paths.", "highest_top": {"energy_above_the_free_gas_eV": {"r²SCAN+rVV10": 0.35, "rev-vdW-DF2": 0.51, "PBE0-D3(BJ)": 0.51, "r²SCAN": 0.78}, "r²SCAN+rVV10": {"it_is": "the highest of a few structures that were relaxed across the path, as no saddle converged near the proposed one", "zero-point_energy_above_the_free_gas's_eV": 0.03, "gas's_wavenumbers_per_cm": [70, 100, 110, 150, 530], "gas's_bonds_Å": [1.989], "nearest_contacts_Å": "Cl···H 2.51, Cl···H 2.71, Cl···H 2.72, Cl···H 2.75, Cl···H 2.78, Cl···H 2.93", "gas's_Bader_charge": -0.03, "from_its_centre_to_the_untouched_film's_nearest_atom_Å": 1.17, "film's_largest_move_Å": "H 2.39", "film's_strain_energy_eV": 0.72, "film's_bonds_changed": "none", "gas's_atoms_from_its_centre_Å": "Cl -0.50 0.16 -0.84; Cl 0.50 -0.16 0.84", "film's_atoms_within_4_Å_of_that_centre": "H 2.06 1.21 -0.89; H -2.20 -1.03 0.92; H -2.10 0.24 2.14; C 2.93 0.59 -1.10; C -2.40 -0.79 1.96; O 1.83 -2.06 -1.67; H -3.11 1.15 0.17; H 3.33 0.22 -0.15; H -2.17 0.24 -2.71; Si 2.59 -0.78 -2.28; H 2.45 -1.18 2.49; H -0.79 1.08 -3.45; H 2.63 0.57 2.72; H 1.76 3.02 1.64; H -1.71 2.46 2.45; O 1.68 -0.25 -3.55; C -1.55 0.30 -3.61; H -1.03 -0.65 -3.76; Si -1.56 -1.97 3.10; H 0.20 3.78 1.28"}}, "barrier_to_diffusion_eV": {"r²SCAN+rVV10": 0.85, "rev-vdW-DF2": 1.0, "PBE0-D3(BJ)": 0.91, "r²SCAN": 0.92}, "the_step_across_that_top_in_r²SCAN+rVV10": {"gas's_move_Å": 4.9, "film's_largest_move_Å": 3.3, "smallest_ring_found_that_the_gas_passes_through": "our search found none, but can miss a large one", "top_above_the_minima_on_its_two_sides,_at_the_relaxations'_settings_eV": [0.77, 0.25]}}, "cell 4": {"search": "The potential tried 73 windows and relaxed 97 hops among 78 sites, in 55,961 force calls. The path repeats after 12.0 Å. DFT was run at 9 of its 9 tops, and at 6 of rival paths. It found a dip beside the highest, and so searched on beyond that.", "highest_top": {"energy_above_the_free_gas_eV": {"r²SCAN+rVV10": 0.31, "rev-vdW-DF2": 0.48, "PBE0-D3(BJ)": 0.4, "r²SCAN": 0.7}, "r²SCAN+rVV10": {"it_is": "a structure that was relaxed across the path, where the energy was still rising", "zero-point_energy_above_the_free_gas's_eV": 0.02, "gas's_wavenumbers_per_cm": [70, 90, 110, 140, 540], "gas's_bonds_Å": [1.981], "nearest_contacts_Å": "Cl···H 2.64, Cl···H 2.67, Cl···H 2.71, Cl···H 2.72, Cl···H 2.98, Cl···H 3.04", "gas's_Bader_charge": -0.01, "from_its_centre_to_the_untouched_film's_nearest_atom_Å": 1.19, "film's_largest_move_Å": "H 2.53", "film's_strain_energy_eV": 0.68, "film's_bonds_changed": "none", "gas's_atoms_from_its_centre_Å": "Cl -0.24 -0.58 0.77; Cl 0.24 0.58 -0.77", "film's_atoms_within_4_Å_of_that_centre": "H -2.42 0.14 -0.59; H 2.51 -0.25 0.48; H 2.30 -1.57 -0.68; C 3.00 -1.11 0.01; C -2.88 -0.45 -1.38; O -0.84 2.66 1.65; H -2.69 -1.51 -1.19; O 1.79 2.32 1.78; H 0.22 1.82 -3.10; H 1.11 -3.26 -1.16; H -0.29 -2.28 2.88; O 1.77 0.18 3.29; Si 0.60 3.39 1.53; H 3.25 -1.82 0.81; O -0.97 -0.53 -3.65; H 1.34 -2.72 2.33; Si -2.36 0.08 -3.07; O -1.42 3.39 -1.33; H 1.91 2.23 -2.69"}}, "barrier_to_diffusion_eV": {"r²SCAN+rVV10": 0.74, "rev-vdW-DF2": 0.87, "PBE0-D3(BJ)": 0.8, "r²SCAN": 0.8}}, "cell 5": {"search": "The potential tried 70 windows and relaxed 95 hops among 111 sites, in 54,509 force calls. The path repeats after 17.2 Å. DFT was run at 5 of its 23 tops, and at 0 of rival paths.", "highest_top": {"energy_above_the_free_gas_eV": {"r²SCAN+rVV10": 0.47, "rev-vdW-DF2": 0.61, "PBE0-D3(BJ)": 0.56, "r²SCAN": 0.87}, "r²SCAN+rVV10": {"it_is": "a converged saddle", "zero-point_energy_above_the_free_gas's_eV": 0.03, "gas's_wavenumbers_per_cm": [80, 110, 120, 180, 530], "gas's_bonds_Å": [1.985], "nearest_contacts_Å": "Cl···H 2.53, Cl···H 2.56, Cl···H 2.70, Cl···H 2.73, Cl···H 2.78, Cl···H 2.83", "gas's_Bader_charge": -0.03, "from_its_centre_to_the_untouched_film's_nearest_atom_Å": 1.33, "film's_largest_move_Å": "H 1.64", "film's_strain_energy_eV": 0.68, "film's_bonds_changed": "none", "gas's_atoms_from_its_centre_Å": "Cl -0.27 -0.88 -0.36; Cl 0.27 0.88 0.36", "film's_atoms_within_4_Å_of_that_centre": "H -1.26 -0.29 1.99; H -0.19 1.42 -2.27; H 2.56 -0.86 -0.47; H -1.86 1.14 -1.77; H 1.63 -0.38 -2.34; C -1.97 -1.11 2.10; H -2.61 -1.16 1.22; C -1.19 1.19 -2.64; H 0.43 -1.56 -2.89; H -1.17 0.21 -3.11; H 1.65 2.44 -1.81; H 0.75 0.35 3.37; H -3.32 1.03 0.42; H -1.27 -3.23 -0.61; C 1.46 -1.22 -3.02; H 2.41 -0.90 2.56; C 3.59 -0.51 -0.39; O 2.94 1.87 1.11; H -0.31 1.76 3.26; O -0.22 -3.50 1.47; H -2.82 -2.43 -0.98; Si -1.19 -2.73 2.52"}}, "barrier_to_diffusion_eV": {"r²SCAN+rVV10": 0.91, "rev-vdW-DF2": 0.93, "PBE0-D3(BJ)": 0.89, "r²SCAN": 0.91}, "the_step_across_that_top_in_r²SCAN+rVV10": {"gas's_move_Å": 3.8, "film's_largest_move_Å": 3.6, "smallest_ring_found_that_the_gas_passes_through": "our search found none, but can miss a large one", "top_above_the_minima_on_its_two_sides,_at_the_relaxations'_settings_eV": [0.81, 0.18]}}}, "notes_on_the_results": {"doubts": ["The gas broke up or bonded to the film in 328 of the learned potential's 1194 relaxations to a site. Those runs are left out. Many starts force it into tight places, so that share isn't a likelihood. Such a reaction could hold it more tightly, or carry it through in another form. A path also has to go round any hop in which it reacts, which can make the barrier far higher.", "The relaxations from the two sides of cell 1's highest top ended in about the same place, so DFT hasn't shown what it joins.", "At cell 1's highest top, no saddle was accepted, and the energy was still rising along the proposed direction, so that value could be too low or too high.", "The search in cell 1 stopped at its limit, so a lower path is more likely to have been missed there.", "The search in cell 2 stopped at its limit, so a lower path is more likely to have been missed there.", "In cell 3, r²SCAN+rVV10 confirmed no saddle at 1 of the path's tops, and slid well aside and below the proposal there, so the value may be too low.", "The relaxations from the two sides of cell 4's highest top ended in about the same place, so DFT hasn't shown what it joins.", "At cell 4's highest top, no saddle was accepted, and the energy was still rising along the proposed direction, so that value could be too low or too high.", "In cell 4, r²SCAN+rVV10 confirmed no saddle at 5 of the path's tops, and slid well aside and below the proposal there, so the value may be too low.", "The search in cell 4 stopped at its limit, so a lower path is more likely to have been missed there.", "The search in cell 5 stopped at its limit, so a lower path is more likely to have been missed there."]}, "run_times": ["r²SCAN+rVV10 relaxation and vibrations of the free gas, in VASP (2 atoms): 328 s on 16 vCPUs (AMD EPYC).", "single points in r²SCAN+rVV10, then rev-vdW-DF2, then r²SCAN, then PBE0-D3(BJ), in VASP, 16 runs (2 to 145 atoms): 321 to 1,857 s each on 16 vCPUs (AMD EPYC, Intel Xeon).", "r²SCAN+rVV10 relaxation of the film alone, in VASP, 15 runs (143 atoms): 229 to 1,319 s each on 16 vCPUs (AMD EPYC, Intel Xeon).", "the search for sites and paths with the learned potential PET-MAD-S 1.6, 5 runs (145 atoms): 8,153 to 11,530 s each on 16 vCPUs (AMD EPYC, Intel Xeon).", "r²SCAN+rVV10 relaxation of the gas at a site, in VASP, 19 runs (145 atoms): 185 to 868 s each on 16 vCPUs (AMD EPYC, Intel Xeon).", "r²SCAN+rVV10 search for the saddle at a top, in VASP, 33 runs (145 atoms): 407 to 8,601 s each on 16 vCPUs (AMD EPYC, Intel Xeon).", "r²SCAN+rVV10 relaxations from both sides of the highest top, in VASP, 5 runs (145 atoms): 899 to 1,989 s each on 16 vCPUs (AMD EPYC, Intel Xeon).", "single points in r²SCAN+rVV10, in VASP, 10 runs (143 atoms): 243 to 451 s each on 16 vCPUs (AMD EPYC, Intel Xeon).", "r²SCAN+rVV10 vibrations of the gas in the held film, in VASP, 10 runs (145 atoms): 562 to 972 s each on 16 vCPUs (AMD EPYC, Intel Xeon)."]}